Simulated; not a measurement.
{"film": "amorphous In–Ga–Zn oxide (In:Ga:Zn = 5:1:6)", "defect": "one added H", "method": "Plane-wave PAW DFT in VASP 6.6.1, with the potentials In_d, Ga_d_GW, Zn, O and H, at 450 eV, in a periodic amorphous cell of about 72 metal atoms, made self-consistent at the one k-point (¼, ¼, ¼). Each run begins with a rough one in PBEsol, which in a charged cell gives a BRMIX warning, as it starts from neutral atoms. Every run is a single point at a structure that r²SCAN relaxed in our DFT code, in a cell that a learned potential had quenched. A defect's structure is a minimum from a search about one site. It needn't be the lowest there, nor its charge the stable one. The cell has one defect for about 100 O, and a uniform background cancels any charge. Its O are matched to the perfect film's by the least movement, which also names any vacant site, and a distance from the defect is from the nearest of that site and its H. r²SCAN and LAK are meta-GGAs, and HSE06 is a screened hybrid. A quadrupole coupling, as NMR sees it, is C_Q = eQV_zz/h, where V_zz is the largest principal value in size of the electric field gradient at the nucleus, with the atoms at rest and no spin. η is that tensor's asymmetry, from 0 to 1, and near 1 the sign of C_Q means little. Q is 2.85783 for ²H, −25.58 for ¹⁷O, 772 for ¹¹⁵In, 107 for ⁷¹Ga and 122 for ⁶⁷Zn, in mb (Pyykkö, Mol. Phys. 116, 1328, 2018), the last good to 8%. The cores are frozen, so their polarisation is left out. The atoms described are any H, any hydroxyl's O, the nearest metal to any H on metal and, where electrons are trapped, the nearby metal or pair of metals whose spheres gain most s electrons in r²SCAN. Beside an H, those must also match the metals that hold the electrons in our DFT code. If that leaves no O or no metal, the most changed one is added, which is that within 4 Å whose 1s level the defect moves most, up or down. In, Ga and Zn count as bonded to O within 2.65, 2.35 and 2.5 Å, and to H within 2.45, 2.2 and 2.25, and H to O within 1.3.", "film's_making": "The film is modelled by 7 cubic, periodic and stoichiometric cells of 162 atoms, with no surface and no hydrogen of their own. A learned potential cooled each from a melt, at 10 K/ps from 1,900 to 700 K, at no pressure. 1 more of this film's cells was dropped for beginning to crystallise. r²SCAN relaxed the cells to zero pressure, though a cube keeps a shear stress of about 1 GPa, and aged them: it put a vacancy (neutral, and +2) or a proton at each O, or a hydride beside each metal atom, relaxed, undid that and relaxed again, and kept any form that was over 0.04 eV lower with no O–O or metal–metal bond. A wider search can still find lower ones. A sputtered or ALD film isn't made so, and its structure may differ.", "known_errors": "Against PySCF's r²SCAN with all electrons in 11 small molecules, the gradients at In, Ga and Zn were on average 10 to 12% too small with the usual potentials, and 2 to 4% with semicore ones, which free the next s and p shells. With either they were about 4% too small at O, and 3% too large at H. In four cells of amorphous InGaZnO₄, semicore potentials raised In's by 10%, Ga's by 9% and Zn's by 4%. No value here is corrected for that. In five defects' cells with the usual potentials, a cutoff of 600 eV or four k-points moved an element's in r²SCAN by under 1% on average. No larger cell was tried, and no second code has repeated a film.", "lab_check": "Against seven measured couplings of Zn, Ga and O in crystalline oxides and hydroxides, r²SCAN's median miss was 20%, which misses our bar of 15%, LAK's 20% and HSE06's 18%. r²SCAN's were 20 to 26% too small at three Ga, 43% at the one Zn, and up to 17% too large at three O. With semicore potentials, which we tried afterwards, its median miss was 18%. We found none at In or H, or in a film.", "series": "Quadrupole couplings: added H atoms in amorphous In–Ga–Zn oxide (In:Ga:Zn = 5:1:6)", "cell": {"name": "cell 5, site 148", "atoms_with_no_defect": "In30 Ga6 Zn36 O90", "side_Å": 12.78, "film's_density_g/cm³": 6.14}, "charge": "−1", "hydrogen_is": "a hydroxyl", "atoms_within_4_Å_of_the_defect_or_described_below,_by_their_numbers_in_this_cell,_xyz_in_Å": "H 162: 0.00 0.00 0.00; O 153: -0.68 0.24 0.65; O 114: 1.22 0.46 -1.52; O 144: 2.10 0.01 0.95; Zn 58: 1.32 1.95 -0.20; Zn 68: -0.34 -0.22 -2.37; Zn 37: 0.77 -0.81 2.15; Ga 35: -2.01 -1.09 1.22; In 10: -1.98 1.86 -0.01; Ga 31: 2.53 -0.85 -0.66; O 138: -0.42 -2.28 1.57; Zn 38: -0.65 -2.72 -0.50; O 147: 1.38 -2.34 -1.02; O 91: -2.09 0.66 -1.99; O 127: -0.37 3.20 -0.54; O 148: -0.83 -2.15 -2.48; O 149: -2.59 -2.24 -0.11; O 109: -3.36 0.32 0.64; O 115: 1.26 2.82 1.59; O 76: 0.17 0.52 3.51; Zn 65: -0.17 2.24 2.79; O 125: -2.04 2.48 2.11; O 82: -2.53 -0.80 2.95; Zn 40: -3.77 -0.27 -1.23; In 16: 5.11 -0.14 -1.29", "about_this_form": ["In r²SCAN this form's highest filled level lies over the conduction edge or within 0.3 eV of it, so in a larger cell the band may take its electrons.", "Its H is bonded as at charge +1, and metals nearby trap the two further electrons. Except in Ga-rich films with no In, such forms nearly always lie over their site's form at +1 in HSE06, even with the Fermi level at the conduction edge.", "The film doesn't go back once this defect is undone, so its changes include a lasting rearrangement."], "nuclei": [{"nucleus": "²H of atom 162", "is": "a hydroxyl's H", "neighbours_(and_how_many_O_each_metal_has)": "nearest O at 0.974 and 2.00 Å; its O has Ga at 1.96 Å (5 O), In at 2.18 Å (6 O), Zn at 2.33 Å (5 O)", "C_Q_MHz": {"r²SCAN": 0.263, "LAK": 0.262, "HSE06": 0.264}, "η": {"r²SCAN": 0.04, "LAK": 0.04, "HSE06": 0.04}}, {"nucleus": "¹⁷O of atom 153", "is": "a hydroxyl's O", "neighbours_(and_how_many_O_each_metal_has)": "Ga at 1.96 Å (5 O), In at 2.18 Å (6 O), Zn at 2.33 Å (5 O); H at 0.974 Å", "from_the_defect_Å": 0.97, "in_the_perfect_film": "Ga at 1.84 Å (4 O), Zn at 2.01 Å (4 O), In at 2.15 Å (6 O)", "moved_from_there_Å": 0.2, "in_the_perfect_film_in_r²SCAN": {"C_Q_MHz": 3.37, "η": 0.67}, "C_Q_MHz": {"r²SCAN": -6.32, "LAK": -6.61, "HSE06": -6.3}, "η": {"r²SCAN": 0.61, "LAK": 0.56, "HSE06": 0.64}}, {"nucleus": "¹¹⁵In of atom 16", "is": "a metal with a share of the trapped electrons", "neighbours": "O at 2.11, 2.14, 2.20 and 2.38 Å; nearest metal Ga at 2.75 Å", "from_the_defect_Å": 5.27, "in_the_perfect_film": "O at 2.06, 2.11, 2.14, 2.18 and 2.21 Å; nearest metal Ga at 2.97 Å", "moved_from_there_Å": 0.3, "s_electrons_gained_in_r²SCAN": 0.1, "in_the_perfect_film_in_r²SCAN": {"C_Q_MHz": -137, "η": 0.52}, "C_Q_MHz": {"r²SCAN": 73, "LAK": 85, "HSE06": 88}, "η": {"r²SCAN": 0.74, "LAK": 0.54, "HSE06": 0.5}}, {"nucleus": "⁷¹Ga of atom 31", "is": "a metal with a share of the trapped electrons", "neighbours": "O at 1.88, 1.91, 2.04 and 2.12 Å; nearest metal In at 2.75 Å", "from_the_defect_Å": 2.75, "in_the_perfect_film": "O at 1.84, 1.88, 1.88, 2.00 and 2.08 Å; nearest metal Zn at 2.98 Å", "moved_from_there_Å": 0.25, "s_electrons_gained_in_r²SCAN": 0.09, "in_the_perfect_film_in_r²SCAN": {"C_Q_MHz": 12.4, "η": 0.56}, "C_Q_MHz": {"r²SCAN": 11.0, "LAK": 12.4, "HSE06": 11.9}, "η": {"r²SCAN": 0.49, "LAK": 0.71, "HSE06": 0.68}}], "other_atoms_within_4_Å": {"columns": "the atom (and its neighbours), its distance from the defect in Å, C_Q in MHz in the perfect film in r²SCAN, the same here in r²SCAN, LAK and HSE06, and η here in r²SCAN", "rows": ["O 114 (GaZn3) 2.01 -2.51 -2.45 -2.33 -2.51 0.74", "O 144 (InGaZn2) 2.30 -1.73 -2.10 -1.94 -2.02 0.22", "Zn 58 (5 O) 2.36 21.0 -19.6 -20.1 -20.2 0.90", "Zn 68 (4 O) 2.41 24.8 -16.5 -17.0 -17.6 0.46", "Zn 37 (5 O, was 4 O) 2.42 11.2 12.9 13.4 13.6 0.44", "Ga 35 (5 O, was 4 O) 2.59 13.7 -18.6 -18.9 -19.4 0.53", "In 10 (6 O) 2.72 -209 -167 -165 -176 0.95", "O 138 (InGaZn2, was InZn3) 2.80 3.82 2.52 2.36 2.71 0.29", "Zn 38 (5 O) 2.84 -23.0 20.0 20.6 20.2 0.33", "O 147 (InGaZn2) 2.90 2.50 2.64 2.49 2.77 0.40", "O 91 (In2Zn2) 2.96 2.50 2.35 2.22 -2.48 0.93", "O 127 (In3Zn) 3.26 3.52 3.10 2.84 3.38 0.26", "O 148 (In2Zn2) 3.39 -2.96 -2.32 -2.17 -2.49 0.14", "O 149 (InGaZn) 3.42 4.61 3.83 3.70 3.96 0.55", "O 109 (In2GaZn) 3.44 1.88 -1.83 -1.70 -1.89 0.98", "O 115 (In2Zn2) 3.48 0.76 -0.81 -0.81 0.84 0.98", "O 76 (Zn4) 3.55 0.50 0.50 0.42 0.53 0.50", "Zn 65 (4 O) 3.58 16.7 16.4 16.8 16.9 0.49", "O 125 (In3Zn) 3.84 2.42 2.09 1.96 2.24 0.91", "O 82 (InGaZn2) 3.97 -2.91 -2.71 -2.58 -2.81 0.30", "Zn 40 (4 O) 3.98 16.0 -17.4 -17.8 -17.9 0.67"]}, "run_times": ["r²SCAN ground state, with core levels and field gradients, in VASP, 2 runs (162 to 163 atoms): 504 to 627 s each on 16 vCPUs (AMD EPYC, Intel Xeon).", "LAK ground state, with core levels and field gradients, in VASP (163 atoms): 543 s on 16 vCPUs (Intel Xeon).", "HSE06 ground state, with core levels and field gradients, in VASP (163 atoms): 3,128 s on 16 vCPUs (Intel Xeon)."]}